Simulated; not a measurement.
{"formula": "Hf2MoPt", "space_group": "P4/mmm", "property": "relaxed structure and formation energy", "method": {"name": "r²SCAN", "program": "dft", "known_error": "On alloys and other crystals with few anions or none in our tests, it missed measured formation enthalpies by 0.05 eV per atom and volumes by 1.5% on average. Its competing phases and elements may have used any of our builds. Put on one zero, their energies agreed within 0.13 meV per atom in nine of ten, but about one magnetic run in fifty ended in another state."}, "notes": ["A learned potential took the relaxation's first steps, and DFT finished it. No distortion of lower symmetry was looked for, except any that an order of spins or orbitals brings, so the crystal may be unstable against one.", "The values with spin–orbit coupling rest on a further run, with no atom moved. All the others leave it out.", "The hull is built from a list of measured and predicted phases of these elements, in the same method. Most of those were relaxed by a learned potential and then loosely by DFT, which in a few left the potential's cell as it was.", "In our tests the cohesive energies of 22 transition metals missed by 0.4 eV per atom on average, and a compound carries its elements' errors in proportion.", "The states at the Fermi level are averaged over about 0.1 eV.", "The formation energy is relative to hcp Hf, bcc Mo and fcc Pt."], "values": {"formation_energy_eV_per_atom": -0.676, "energy_above_hull_meV_per_atom": 9, "cohesive_energy_eV_per_atom": 6.68, "band_gap_eV": 0.0, "states_at_fermi_level_per_eV_per_atom": 0.62, "unenhanced_sommerfeld_coefficient_mJ_per_K2_per_mol_of_atoms": 1.46, "density_g_per_cm3": 14.93, "volume_Å3_per_atom": 18.02, "magnetic_order": "none", "formation_energy_with_spin_orbit_eV_per_atom": -0.672, "band_gap_with_spin_orbit_eV": 0.0, "states_at_fermi_level_with_spin_orbit_per_eV_per_atom": 0.64, "dimensions_of_bonding": 3, "is_polar": false, "nearest_neighbours_Å": {"Hf–Mo": 2.84, "Hf–Pt": 2.88}, "neighbours": {"Hf": "4 Mo at 2.84 Å, 4 Pt at 2.88 Å and 6 Hf (1 at 3.16, 1 at 3.32 and 4 at 3.33 Å)", "Mo": "8 Hf at 2.84 Å, 2 Pt at 3.24 Å and 4 Mo at 3.33 Å", "Pt": "8 Hf at 2.88 Å, 2 Mo at 3.24 Å and 4 Pt at 3.33 Å"}, "lowest_mixture_of_other_formulas": [{"formula": "HfMo2", "space_group": "Fd-3m", "share_of_atoms": 0.375, "formation_energy_eV_per_atom": -0.166, "structure_is_from": "the Materials Project"}, {"formula": "Hf2Pt", "space_group": "Fd-3m", "share_of_atoms": 0.375, "formation_energy_eV_per_atom": -0.846, "structure_is_by_analogy": true}, {"formula": "HfPt", "space_group": "Cmcm", "share_of_atoms": 0.25, "formation_energy_eV_per_atom": -1.221, "structure_is_from": "the Materials Project"}], "energy_above_that_mixture_meV_per_atom": 9}, "structure": {"cell": {"a": 3.334, "c": 6.484}, "sites": [["Hf", "2g", 0, 0, 0.244], ["Mo", "1c", 0.5, 0.5, 0], ["Pt", "1d", 0.5, 0.5, 0.5]], "relaxed_in": "r²SCAN", "before_relaxation": {"source": "a calculated one from the Open Quantum Materials Database", "space_group": "P4/mmm", "cell": {"a": 3.343, "c": 6.487}, "sites": [["Hf", "2g", 0, 0, 0.2442], ["Mo", "1c", 0.5, 0.5, 0], ["Pt", "1d", 0.5, 0.5, 0.5]]}}, "notes_on_the_results": {"notes": ["Another structure of this formula, one from the Materials Project in space group Fm-3m, lies 7 meV per atom above the crystal.", "The relaxed crystal is itself among the listed phases, one from OQMD.", "No lower state came from starting with parallel or opposed spins."]}, "run_times": {"relaxation_and_ground_state": ["The learned potential PET-MAD, first guess at the structure, which DFT may not use (4 atoms): 15 s on 4 vCPUs (AMD EPYC).", "r²SCAN single point, 11 runs: from 7 s (4 atoms, 486 k-points, light settings) to 41 s (8 atoms, 256 k-points, spin-polarised, light settings) on 4 vCPUs (Intel Xeon), summing to 3.2 min.", "r²SCAN relaxation (4 atoms, 512 k-points, 5 steps): 17 s on 4 vCPUs (Intel Xeon).", "r²SCAN relaxation (4 atoms, 2,744 k-points, 4 steps): 16 s on 16 vCPUs (Intel Xeon).", "r²SCAN single point with band energies (4 atoms, 576 k-points, bands at 269 k-points): 20 s on 4 vCPUs (Intel Xeon).", "r²SCAN single point with density of states (4 atoms, 2,000 k-points): 27 s on 4 vCPUs (Intel Xeon).", "r²SCAN+SOC single point with density of states (4 atoms, 2,000 k-points): 18 s on 16 vCPUs (Intel Xeon).", "Together these used 27 vCPU-minutes."]}}